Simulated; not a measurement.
{"formula": "Ba2SnAs2", "space_group": "P2_1/c", "property": "spin–orbit splittings at the band edges", "method": {"name": "r²SCAN with spin–orbit coupling", "program": "dft", "known_error": "In our tests on 11 semiconductors with no atom heavier than tellurium, r²SCAN's split-off energies were typically 5% under the measured ones (in Carrier and Wei, arXiv:cond-mat/0403409), while its gaps are usually too narrow, and its spin splittings have had only one test against measurement (Sakano et al., arXiv:1205.3005)."}, "notes": ["The bands, and so the gap, were made self-consistent with spin–orbit coupling, with no atom moved.", "The crystal has an inversion, which with time reversal keeps every level twofold, so no band's spins are split.", "Coordinates of k are in the reciprocal axes of the conventional cell."], "caution": "The crystal's structure or ground state is in some doubt; see the notes after the results.", "values": {"r²SCAN_gap_without_the_coupling_eV": 0.62, "r²SCAN_gap_with_the_coupling_eV": 0.61, "valence_top_at": "near k = (0.38, 0, −0.25)", "conduction_bottom_at": "near k = (0.26, 0, 0.38)", "valence_spin_splitting_meV": 0, "valence_spin_splitting_coefficient_α_eV_Å": 0, "conduction_spin_splitting_meV": 0, "conduction_spin_splitting_coefficient_α_eV_Å": 0}, "structure": {"cell": {"a": 8.941, "b": 9.79, "c": 7.849, "beta": 105.09}, "sites": [["Ba", "4e", 0.0084, 0.1351, 0.2575], ["Ba", "4e", 0.4569, 0.6584, 0.0883], ["Sn", "4e", 0.3481, 0.0544, 0.9885], ["As", "4e", 0.2203, 0.6134, 0.6629], ["As", "4e", 0.2428, 0.1144, 0.6567]], "relaxed_in": "r²SCAN+rVV10", "starting_structure": "a calculated one from the Open Quantum Materials Database"}, "ground_state": {"method": "r²SCAN+rVV10", "program": "dft", "energy_above_hull_meV_per_atom": 12, "magnetic_order": "none"}, "notes_on_the_results": {"notes": ["Without the coupling, neither edge is a threefold level that lies clear of the other bands, so no split-off energy is given.", "The remaining notes are on the crystal's structure and ground state.", "At its size, the gap in r²SCAN+rVV10 is typically 20 to 40% too narrow, by our tests, and can be under half the real one."]}, "run_times": {"this_property": ["r²SCAN single point (20 atoms, 16 k-points): 17 s on 4 vCPUs (AMD EPYC).", "r²SCAN single point (20 atoms, 60 k-points): 15 s on 16 vCPUs (AMD EPYC).", "r²SCAN single point with band energies, 3 runs (20 atoms, 36 k-points): from 11 s (bands at 10 k-points) to 39 s (bands at 90 k-points) on 16 vCPUs (AMD EPYC), summing to 72 s.", "r²SCAN+SOC single point with band energies (20 atoms, 24 k-points, with a search for the band edges over many further k-points): 33 s on 16 vCPUs (AMD EPYC).", "Together these used 33 vCPU-minutes."]}}